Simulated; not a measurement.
{"formula": "CuZn", "space_group": "Pm-3m", "property": "phonon-limited electrical resistivity", "method": {"name": "Harmonic phonons and their coupling to the electrons by linear response in r²SCAN, without spin–orbit coupling, and then the Boltzmann equation, whose result our own script scales to the converged plasma energy", "program": "dft", "known_error": "In our tests it gave 0.35 to 1.6 times the measured resistivities of 37 compounds, and typically 0.85 times."}, "notes": ["The mesh of phonons stands for a supercell 15 Å wide. The electrons' smearing of 0.4 eV, with which the phonons were calculated, can hide a weak charge-density wave. For the sums over the Fermi surface, the phonons and their coupling were interpolated onto a much denser mesh.", "The wire is a square one along an edge of the cubic cell, whose walls scatter every electron diffusely. Wires in other directions may differ: in our two tests on cubic metals, they gave up to 7% more in NiAl, and about twice as much in ReO₃.", "In our tests on 20 superconductors, λ in r²SCAN was typically 1.5 times the value inferred from experiment."], "caution": "The crystal's structure or ground state is in some doubt; see the notes after the results.", "structure": {"cell": {"a": 2.919}, "sites": [["Cu", "1a", 0, 0, 0], ["Zn", "1b", 0.5, 0.5, 0.5]], "relaxed_in": "r²SCAN", "starting_structure": "a measured one from the Crystallography Open Database"}, "values": {"resistivity_300K_microohm_cm": 3.9, "resistivity_rise_300K_percent_per_K": 0.35, "resistivity_77K_microohm_cm": 0.73, "resistivity_of_8nm_wire_along_best_of_three_axes_300K_microohm_cm": 11, "current_weighted_mean_free_path_300K_nm": 19, "drude_lifetime_300K_fs": 13, "electronic_thermal_conductivity_by_wiedemann_franz_300K_W_per_m_K": 190, "plasma_energy_eV": 9.9, "root_mean_square_fermi_speed_1e6_m_per_s": 1.4, "states_of_both_spins_at_fermi_level_per_eV_per_atom": 0.23, "electron_phonon_coupling_lambda": 0.3, "transport_electron_phonon_coupling": 0.33, "phonon_energy_below_which_half_of_the_transport_coupling_lies_meV": 12, "phonon_energy_below_which_half_of_the_resistivity_at_77K_lies_meV": 10}, "measured": ["Measured: resistivity 5 μΩ cm.", "Measured: resistivity 4 μΩ cm (β, 298 K, ordered, approximate, read from composition curve)."], "ground_state": {"method": "r²SCAN", "program": "dft", "energy_above_hull_meV_per_atom": 2, "magnetic_order": "none"}, "notes_on_the_results": {"notes": ["In μΩ cm, the resistivity is 1207 times the transport coupling, λ_tr, over the square of the plasma energy in eV, times 0.97 for how fully 300 K excites the phonons, and times 0.98 for the rest: the current favours the states that scatter least, and the bands change within kT of the Fermi level. The rise with temperature and the value at 77 K are by Ziman's formula, which at 77 K lay 10 to 80% above the full Boltzmann equation in our tests.", "The mean free path isn't scaled to the converged plasma energy, and its convergence with the mesh for the Fermi surface wasn't checked. With an eighth of the points on the mesh for the Fermi surface, the resistivity comes out within 1%, and the wire's differs by under 1%. The full mesh's density of states is within 3% of the converged one. There were 2 runs, in which the phonons' mesh, the k-points and the Fermi surface's mesh stood for supercells of the following widths. At 12, 37 and 99 Å, the softest phonons depended much on their interpolation, and λ was 0.30. The run at 15, 44 and 111 Å gave this result. At q = (0.5, 0, 0) and q = (0.5, 0.5, 0) in the reciprocal axes of the cell that is given, where a distortion would double the primitive cell, the phonons are merely interpolated, so an instability there could be missed.", "The remaining notes are on the crystal's structure and ground state.", "Learned potentials relaxed some other structures of this formula and put them higher, and DFT didn't calculate them, so one may still be lower."]}, "run_times": {"this_property": ["r²SCAN single point (2 atoms, 500 k-points): 3 s on 4 vCPUs (AMD EPYC).", "r²SCAN relaxation, 2 runs (2 atoms, 2 steps): 4 s (3,456 k-points) and 5 s (8,788 k-points) on 4 vCPUs (Intel Xeon 6975P-C).", "r²SCAN DFPT electron–phonon coupling with its ground state, Boltzmann resistivity and Eliashberg equations, 2 runs (2 atoms): 4.7 min (1,458 k-points, 54-point q-mesh, 27,648-point fine k- and q-mesh) and 18 min (15×15×15 k-mesh, 5×5×5 q-mesh, 38×38×38 fine k- and q-mesh) on 16 vCPUs (Intel Xeon).", "Together these used 6.2 vCPU-hours."]}}